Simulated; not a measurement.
{"material": "Hf0.5Zr0.5O2 with Ce on 18.8% of the cation sites, stress-free", "wanted": "its permittivity, stiffness and piezoelectric constants", "series": ["Hf0.5Zr0.5O2 with 6 X on cation sites, in a cell of 32 formula units, stress-free: the element X changes", "Hf0.5Zr0.5O2 with n Ce on cation sites, in a cell of 32 formula units, stress-free: the number n changes", "Fluorite oxides with 6 Ce on cation sites, in a cell of 32 formula units, stress-free: the host changes"], "method": "Plane-wave PAW DFT in our DFT code, at 0 K, in a neutral periodic cell of 32 formula units, Hf13Zr13Ce6O64, with a smooth cutoff centred at 570 eV (510 in HSE06). Structures were searched with the learned potential PET-MAD, and relaxed on the forces of r²SCAN+rVV10. The cations are in one fixed quasi-random arrangement. The search for the tetragonal phase leans against forms in which Hf and Zr lose their eighth bond, so such a form can lie lower. The cell's edges are relaxed and its angles held, but for the monoclinic one. Values in r²SCAN, PBEsol, LDA and HSE06 are each relaxed again in that functional, on its own lattice. Gaps are between the last filled and the first empty level on four k-points that include Γ, after a search for lower electronic states. Optical permittivities and Born charges are by perturbation theory, on k-points that our DFT code refines. The ions' harmonic response, the stiffness and the Berry phases are by finite differences on the k-point (¼, ¼, ¼), and in HSE06 on those four points.", "definitions": "Permittivities are relative and at fixed strain, stiffnesses are at fixed field, and piezoelectric constants are the proper ones. All are those of one domain, with no part from moving walls, hopping defects or a change of phase. Axes 1, 2 and 3 are x, y and z, which lie along or near each cell's a, b and c. In the polar phase a is the long axis, and c points along the polarisation as counted from the fluorite structure. The tetragonal phase has a cell like the fluorite's, and its fourfold axis is that of its largest shift, which is usually a. d33f is along c, with the plane across it clamped. A mean is a third of the trace. The effective polar frequency is that at which one vibration with all the Born charges' strength would give the ions' part of the permittivity. The shifts are means along axis 3, for a field or a strain along it, and linearity is tested only there. Coordinations are Hoppe's effective ones.", "known_errors": ["Mean errors of r²SCAN+rVV10 against measurements at room temperature, with marks that were set beforehand: monoclinic and polar fluorites' static permittivity, 17% on 4 values (mark 25%); bulk yttria-stabilised zirconia's static permittivity, 21% on 4 values (mark 20%) and 44% on 1 change with doping, which misses; doped tetragonal and cubic films' static permittivity, 41% on 6 values (mark 25%), which misses; yttria-stabilised zirconia's optical permittivity, 9% on 1 value (mark 10%).", "For HfO2 and its alloys alone, the sizes were off by these amounts: static permittivity −31 to +145% (8 values).", "For ZrO2 and its alloys alone, the sizes were off by these amounts: static permittivity −11 to +27% (6 values); optical permittivity +9% (1 value).", "Laboratories differ by up to about half on these permittivities. Stiffnesses, piezoelectric constants, strained films and uncompensated vacancies weren't checked against measurements.", "Against denser k-meshes, in one or two doped cells, the semilocal permittivities, stiffnesses and e33 moved by 0.2% at most, and the shears' e by under 2%, but the one k-point splits tetragonal HfO2's two equal principal values by up to 6%.", "In 16 polar cells VASP, along our DFT code's patterns of shifts, differed on average by 2.9% in the ions' part of ε33, 3.7% in e33 and 0.6% in C33.", "In 3 doped hafnias, the standard deviation between two or three quasi-random arrangements was 0 to 2% in the monoclinic phase's mean static permittivity, 1 to 5% in the polar one's, 18 to 39% in the tetragonal one's and 7 to 43% in e33.", "In 5 doped zirconias, the standard deviation between two or three quasi-random arrangements was 0 to 1% in the monoclinic phase's mean static permittivity, 1 to 10% in the polar one's, 2 to 7% in the tetragonal one's and 3 to 32% in e33."], "doubts": ["Some of these results are doubtful; see the notes after them."], "phases": {"polar orthorhombic (Pca2₁)": {"mean_static_permittivity": {"r²SCAN+rVV10": 27.5, "r²SCAN": 28.2, "PBEsol": 29.1, "LDA": 27.7, "HSE06": 27.2}, "static_permittivity_11_22_33": {"r²SCAN+rVV10": [23.0, 27.8, 31.6], "r²SCAN": [23.6, 29.0, 32.1], "PBEsol": [24.5, 29.9, 33.0], "LDA": [23.2, 28.2, 31.8], "HSE06": [22.4, 27.8, 31.5]}, "mean_optical_permittivity": {"r²SCAN+rVV10": 5.29, "r²SCAN": 5.27, "PBEsol": 5.82, "LDA": 5.82, "HSE06": 4.75}, "e33_C_per_m2": {"r²SCAN+rVV10": -1.54, "r²SCAN": -1.3, "PBEsol": -1.27, "LDA": -1.37, "HSE06": -1.23}, "e31_C_per_m2": {"r²SCAN+rVV10": -1.15, "r²SCAN": -1.46, "PBEsol": -0.91, "LDA": -0.44, "HSE06": -1.55}, "e32_C_per_m2": {"r²SCAN+rVV10": -1.5, "r²SCAN": -1.47, "PBEsol": -1.29, "LDA": -1.14, "HSE06": -1.46}, "e15_C_per_m2": {"r²SCAN+rVV10": -0.11, "r²SCAN": -0.17, "PBEsol": -0.08, "LDA": 0.01, "HSE06": -0.22}, "e24_C_per_m2": {"r²SCAN+rVV10": 0.7, "r²SCAN": 0.69, "PBEsol": 0.74, "LDA": 0.79, "HSE06": 0.61}, "d33_pm_per_V": {"r²SCAN+rVV10": -2.8, "r²SCAN": -1.8, "PBEsol": -2.3, "LDA": -3.0, "HSE06": -1.5}, "d31_pm_per_V": {"r²SCAN+rVV10": -1.2, "r²SCAN": -2.9, "PBEsol": -0.8, "LDA": 1.0, "HSE06": -3.4}, "d32_pm_per_V": {"r²SCAN+rVV10": -2.4, "r²SCAN": -2.1, "PBEsol": -2.2, "LDA": -2.0, "HSE06": -1.9}, "d15_pm_per_V": {"r²SCAN+rVV10": -1.4, "r²SCAN": -2.4, "PBEsol": -1.1, "LDA": 0.2, "HSE06": -3.1}, "d24_pm_per_V": {"r²SCAN+rVV10": 8.7, "r²SCAN": 8.7, "PBEsol": 9.9, "LDA": 10.0, "HSE06": 7.5}, "d33f_pm_per_V": {"r²SCAN+rVV10": -4.09, "r²SCAN": -3.43, "PBEsol": -3.42, "LDA": -3.5, "HSE06": -3.09}, "C11_C22_C33_GPa": {"r²SCAN+rVV10": [350, 389, 379], "r²SCAN": [328, 386, 380], "PBEsol": [337, 378, 372], "LDA": [370, 403, 393], "HSE06": [322, 402, 397]}, "C23_C13_C12_GPa": {"r²SCAN+rVV10": [141, 121, 149], "r²SCAN": [139, 112, 138], "PBEsol": [140, 122, 146], "LDA": [153, 140, 164], "HSE06": [142, 107, 135]}, "C44_C55_C66_GPa": {"r²SCAN+rVV10": [81, 76, 108], "r²SCAN": [80, 70, 103], "PBEsol": [75, 70, 101], "LDA": [80, 77, 109], "HSE06": [83, 68, 103]}, "Hill_bulk_and_shear_moduli_GPa": {"r²SCAN+rVV10": [215, 98], "r²SCAN": [207, 95], "PBEsol": [211, 92], "LDA": [231, 98], "HSE06": [208, 97]}, "gap_eV": {"r²SCAN+rVV10": 2.23, "r²SCAN": 2.2, "PBEsol": 1.96, "LDA": 2.02, "HSE06": 3.92}, "lattice_constants_A": {"r²SCAN+rVV10": [5.302, 5.128, 5.149], "r²SCAN": [5.319, 5.139, 5.163], "PBEsol": [5.288, 5.121, 5.141], "LDA": [5.239, 5.086, 5.102], "HSE06": [5.309, 5.126, 5.15]}, "what_explains_them_in_r²SCAN+rVV10": {"volume_per_cation_site_A3": 35.0, "density_g_per_cm3": 7.963, "by_element": {"Ce": {"coordination": 6.8, "bond_A": 2.273, "bader_charge_e": 2.41, "mean_born_charge_e": 5.54, "shift_against_O_pm_per_MV_per_cm": 1.46, "shift_against_O_pm_per_percent_of_strain": -1.6}, "Hf": {"coordination": 6.7, "bond_A": 2.139, "bader_charge_e": 2.73, "mean_born_charge_e": 5.34, "shift_against_O_pm_per_MV_per_cm": 0.99, "shift_against_O_pm_per_percent_of_strain": -1.01}, "Zr": {"coordination": 6.7, "bond_A": 2.151, "bader_charge_e": 2.69, "mean_born_charge_e": 5.42, "shift_against_O_pm_per_MV_per_cm": 1.16, "shift_against_O_pm_per_percent_of_strain": -1.09}, "O": {"coordination": 3.3, "bond_A": 2.162, "bader_charge_e": -1.33, "mean_born_charge_e": -2.7}}, "largest_shear_stress_that_the_held_shape_leaves_GPa": 0.8, "anions'_mean_polar_shift_A": 0.249, "effective_polar_frequency_per_cm": 279, "ions'_part_of_the_permittivity_33": {"linear": 26.4, "between fields of ±1 MV/cm": 26.4}, "with_the_ions_clamped": {"e33_C_per_m2": 0.61, "C33_GPa": 419}, "ions'_part_of_e33_C_per_m2": {"linear": -2.15, "between strains of ±0.5%": -2.16}}}, "tetragonal (P4₂/nmc)": {"mean_static_permittivity": {"r²SCAN+rVV10": 33.1, "r²SCAN": 33.2, "PBEsol": 35.7, "LDA": 33.2, "HSE06": 32.8}, "static_permittivity's_principal_values": {"r²SCAN+rVV10": [26.2, 31.6, 41.5], "r²SCAN": [26.5, 33.0, 40.2], "PBEsol": [28.0, 33.8, 45.2], "LDA": [26.9, 32.1, 40.5], "HSE06": [24.5, 33.1, 40.7]}, "mean_optical_permittivity": {"r²SCAN+rVV10": 5.35, "r²SCAN": 5.33, "PBEsol": 5.88, "LDA": 5.89, "HSE06": 4.79}, "Hill_bulk_and_shear_moduli_GPa": {"r²SCAN+rVV10": [212, 71]}, "gap_eV": {"r²SCAN+rVV10": 2.31, "r²SCAN": 2.28, "PBEsol": 2.05, "LDA": 2.13, "HSE06": 3.95}, "lattice_constants_A": {"r²SCAN+rVV10": [5.225, 5.157, 5.158], "r²SCAN": [5.246, 5.168, 5.168], "PBEsol": [5.211, 5.147, 5.148], "LDA": [5.158, 5.106, 5.107], "HSE06": [5.239, 5.152, 5.152]}, "share_of_Hf_and_Zr_with_eight_bonds_of_those_that_vacancies_allow": {"r²SCAN+rVV10": 0.31, "r²SCAN": 0.31, "PBEsol": 0.35, "LDA": 0.42, "HSE06": 0.35}, "what_explains_them_in_r²SCAN+rVV10": {"volume_per_cation_site_A3": 34.74, "density_g_per_cm3": 8.022, "by_element": {"Ce": {"coordination": 7.6, "bond_A": 2.311, "bader_charge_e": 2.41, "mean_born_charge_e": 5.4, "shift_against_O_pm_per_MV_per_cm": 1.03}, "Hf": {"coordination": 6.5, "bond_A": 2.124, "bader_charge_e": 2.73, "mean_born_charge_e": 5.36, "shift_against_O_pm_per_MV_per_cm": 1.07}, "Zr": {"coordination": 6.9, "bond_A": 2.167, "bader_charge_e": 2.7, "mean_born_charge_e": 5.48, "shift_against_O_pm_per_MV_per_cm": 1.36}, "O": {"coordination": 3.4, "bond_A": 2.17, "bader_charge_e": -1.33, "mean_born_charge_e": -2.71}}, "largest_shear_stress_that_the_held_shape_leaves_GPa": 0.2, "anions'_mean_tetragonal_shift_along_a_b_c_A": [0.23, 0.05, 0.08], "effective_polar_frequency_per_cm": 248, "ions'_part_of_the_permittivity_33": {"linear": 29.9, "between fields of ±1 MV/cm": 29.9}}}, "monoclinic (P2₁/c)": {"not_found": "It distorted past our own limits for counting it as that phase. It ended 0.22 Å rms from the pure monoclinic phase, with 3 atoms over 0.7 Å from its sites, and 30% of the way to the tetragonal phase."}}, "changes": {"from": "Hf0.5Zr0.5O2, stress-free", "the polar phase's mean static permittivity": {"r²SCAN+rVV10": 4.6, "r²SCAN": 4.6, "PBEsol": 4.9, "LDA": 5.0, "HSE06": 4.5, "methods_agree_on_the_sign": "yes"}, "the polar phase's e33, in C/m²": {"r²SCAN+rVV10": -0.02, "r²SCAN": 0.07, "PBEsol": 0.17, "LDA": 0.24, "HSE06": 0.12, "methods_agree_on_the_sign": "no"}, "the polar phase's d33 with its plane clamped, in pm/V": {"r²SCAN+rVV10": -0.21, "r²SCAN": 0.05, "PBEsol": 0.4, "LDA": 0.66, "HSE06": 0.23, "methods_agree_on_the_sign": "no"}, "the tetragonal phase's mean static permittivity": {"r²SCAN+rVV10": -27.1, "r²SCAN": -44.1, "PBEsol": -27.7, "LDA": -13.0, "HSE06": -30.1, "methods_agree_on_the_sign": "yes"}}, "r²SCAN+rVV10_structure_of_the_polar_phase": {"cell_A": [[10.604, 0.0, 0.0], [0.0, 10.256, 0.0], [0.0, 0.0, 10.298]], "fractional_positions": {"Ce": "0.9887 0.9993 0.9970; 0.7609 0.4992 0.7433; 0.5103 0.7567 0.7526; 0.4956 0.4965 0.4887; 0.5087 0.2463 0.2412; 0.2595 0.4944 0.7473", "Hf": "0.9852 0.9908 0.5020; 0.0171 0.7560 0.2519; 0.9882 0.4880 0.4968; 0.0133 0.2586 0.7486; 0.7399 0.7608 0.4992; 0.7368 0.2502 0.4987; 0.5160 0.7613 0.2488; 0.4867 0.4924 0.0056; 0.5127 0.2556 0.7510; 0.2653 0.9870 0.2543; 0.2343 0.7579 0.0056; 0.2327 0.7624 0.5011; 0.2349 0.2620 0.0024", "Zr": "0.0158 0.7573 0.7499; 0.9850 0.4915 0.0049; 0.0158 0.2573 0.2540; 0.7627 0.9925 0.7491; 0.7692 0.9876 0.2539; 0.7365 0.7613 0.0090; 0.7691 0.4897 0.2511; 0.7356 0.2605 0.9944; 0.4815 0.9911 0.9985; 0.4859 0.9907 0.5032; 0.2611 0.9955 0.7500; 0.2604 0.4960 0.2474; 0.2346 0.2533 0.4988", "O": "0.8629 0.8552 0.8723; 0.8868 0.8552 0.6235; 0.8696 0.8528 0.3759; 0.8827 0.8508 0.1312; 0.9401 0.5942 0.8297; 0.8397 0.5996 0.5621; 0.9352 0.5891 0.3200; 0.8195 0.5917 0.0760; 0.8706 0.3513 0.8762; 0.8877 0.3522 0.6190; 0.8680 0.3537 0.3761; 0.8864 0.3578 0.1271; 0.9249 0.0946 0.8094; 0.8182 0.0856 0.5662; 0.9361 0.0884 0.3247; 0.8148 0.0977 0.0810; 0.6202 0.9032 0.8823; 0.6374 0.8924 0.6222; 0.6167 0.8848 0.3789; 0.6337 0.8940 0.1315; 0.6827 0.6617 0.8442; 0.6057 0.6431 0.5960; 0.6755 0.6491 0.3350; 0.5690 0.6592 0.0790; 0.6079 0.3874 0.8774; 0.6359 0.3743 0.6232; 0.6293 0.3840 0.3702; 0.6376 0.3952 0.1199; 0.6822 0.1607 0.8157; 0.5673 0.1527 0.5722; 0.6838 0.1453 0.3302; 0.5720 0.1557 0.0565; 0.3565 0.8653 0.8828; 0.3786 0.8662 0.6227; 0.3646 0.8483 0.3744; 0.3860 0.8587 0.1273; 0.4357 0.5832 0.8363; 0.3425 0.6165 0.5793; 0.4283 0.5937 0.3053; 0.3175 0.5945 0.0694; 0.3682 0.3442 0.8778; 0.3818 0.3499 0.6234; 0.3564 0.3612 0.3722; 0.3786 0.3655 0.1201; 0.4299 0.0885 0.8195; 0.3167 0.0928 0.5744; 0.4286 0.0767 0.3301; 0.3235 0.1009 0.0862; 0.1167 0.8884 0.8706; 0.1325 0.8904 0.6238; 0.1157 0.8919 0.3773; 0.1412 0.8867 0.1320; 0.1823 0.6654 0.8341; 0.0863 0.6437 0.5842; 0.1794 0.6568 0.3316; 0.0699 0.6575 0.0801; 0.1106 0.3848 0.8790; 0.1279 0.3822 0.6189; 0.1143 0.3913 0.3723; 0.1349 0.3964 0.1240; 0.1736 0.1516 0.8350; 0.0694 0.1502 0.5782; 0.1834 0.1536 0.3259; 0.0749 0.1665 0.0830"}}, "notes_on_the_results": {"doubts": ["In every method the tetragonal cell has distorted with the cell's own period, and only 31 to 42% of the Hf and Zr that could have eight bonds keep them. That can halve its permittivity."]}, "run_times": ["one phase's search with PET-MAD, and its r²SCAN+rVV10 relaxations in our DFT code, 3 runs (96 atoms): 237 to 422 s each on 4 vCPUs (AMD EPYC).", "one phase's search with PET-MAD, and its r²SCAN+rVV10 relaxations in our DFT code, 3 runs (96 atoms): 274 to 486 s each on 8 vCPUs (AMD EPYC, Intel Xeon).", "r²SCAN+rVV10 relaxations and responses to fields and strains, for 2 phases, in our DFT code (96 atoms): 3,910 s on 8 vCPUs (AMD EPYC).", "the phases relaxed again in r²SCAN, in our DFT code, with steps from PET-MAD (96 atoms): 184 s on 4 vCPUs (AMD EPYC).", "r²SCAN relaxations and responses to fields and strains, for 2 phases, in our DFT code (96 atoms): 2,261 s on 8 vCPUs (AMD EPYC).", "the phases relaxed again in PBEsol, in our DFT code, with steps from PET-MAD (96 atoms): 153 s on 4 vCPUs (AMD EPYC).", "PBEsol relaxations and responses to fields and strains, for 2 phases, in our DFT code (96 atoms): 1,572 s on 8 vCPUs (AMD EPYC).", "the phases relaxed again in LDA, in our DFT code, with steps from PET-MAD (96 atoms): 154 s on 4 vCPUs (AMD EPYC).", "LDA relaxations and responses to fields and strains, for 2 phases, in our DFT code (96 atoms): 1,812 s on 8 vCPUs (AMD EPYC).", "HSE06 relaxations and responses to fields and strains, for 2 phases, in our DFT code (96 atoms): 389 s on one H200."]}